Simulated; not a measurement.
{"formula": "HgAs2S4", "space_group": "C2/m", "property": "spin–orbit splittings at the band edges", "method": {"name": "r²SCAN with spin–orbit coupling", "program": "dft", "known_error": "In our tests on 11 semiconductors with no atom heavier than tellurium, r²SCAN's split-off energies were typically 5% under the measured ones (in Carrier and Wei, arXiv:cond-mat/0403409), while its gaps are usually too narrow, and its spin splittings have had only one test against measurement (Sakano et al., arXiv:1205.3005)."}, "notes": ["The bands, and so the gap, were made self-consistent with spin–orbit coupling, with no atom moved.", "The crystal has an inversion, which with time reversal keeps every level twofold, so no band's spins are split.", "Coordinates of k are in the reciprocal axes of the conventional cell.", "The remaining notes are on the crystal's structure and ground state.", "The gap in r²SCAN+rVV10 is typically 20 to 30% too narrow, by our tests."], "structure": {"cell": {"a": 14.369, "b": 3.712, "c": 13.481, "beta": 118.66}, "sites": [["Hg", "2a", 0, 0, 0], ["Hg", "2c", 0, 0, 0.5], ["As", "4i", 0.2374, 0, 0.3805], ["As", "4i", 0.3468, 0, 0.1217], ["S", "4i", 0.0149, 0, 0.8322], ["S", "4i", 0.1657, 0, 0.6658], ["S", "4i", 0.3018, 0, 0.9361], ["S", "4i", 0.3609, 0, 0.5658]], "relaxed_in": "r²SCAN+rVV10", "starting_structure": "a guess, made by putting other elements into another crystal's structure, and relaxing or resizing it with learned potentials"}, "values": {"r²SCAN_gap_without_the_coupling_eV": 1.47, "r²SCAN_gap_with_the_coupling_eV": 1.46, "valence_top_at": "zone-boundary point k = (1, 0, 0)", "conduction_bottom_at": "zone-boundary point k = (1, 0, 0)", "valence_spin_splitting_meV": 0, "valence_spin_splitting_coefficient_α_eV_Å": 0, "conduction_spin_splitting_meV": 0, "conduction_spin_splitting_coefficient_α_eV_Å": 0}, "ground_state": {"method": "r²SCAN+rVV10", "program": "dft", "energy_above_hull_meV_per_atom": 59, "magnetic_order": "none"}, "notes_on_the_results": {"notes": ["Without the coupling, neither edge is a threefold level that lies clear of the other bands, so no split-off energy is given."]}, "run_times": {"this_property": ["r²SCAN single point (14 atoms, 36 k-points): 12 s on 4 vCPUs (Intel Xeon).", "r²SCAN single point (14 atoms, 144 k-points): 8 s on 16 vCPUs (Intel Xeon).", "r²SCAN single point with band energies (14 atoms, 36 k-points, bands at 98 k-points): 20 s on 16 vCPUs (Intel Xeon).", "r²SCAN single point with band energies (14 atoms, 36 k-points, bands at 17 k-points): 26 s on 4 vCPUs (Intel Xeon).", "r²SCAN+SOC single point with band energies (14 atoms, 36 k-points, with a search for the band edges over many further k-points): 20 s on 16 vCPUs (Intel Xeon).", "Together these used 15 vCPU-minutes."]}}